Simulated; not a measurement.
{"formula": "WB2", "space_group": "P6_3/mmc", "property": "optical response and colour of a metal", "method": {"name": "r²SCAN", "program": "dft", "known_error": "In our tests on 21 metals, its reflectance near 633 nm missed the measured one by 4 percentage points in the median, but by 19 to 28 in copper, TiN and AuAl₂, and in an earlier test by 38 in VN."}, "notes": ["The spectrum is that of independent particles, without local fields or spin–orbit coupling. The free electrons' damping isn't calculated, but taken as 0.1 eV. The transitions between bands are smeared by 0.1 eV, and their lifetimes, which would smooth peaks and dips, are left out.", "A reflectance is a flat surface's at normal incidence, and the colour is that of its mirror reflection in daylight. They and ε are means over polarisations. The film is free-standing and has that mean ε, and the sunlight is AM1.5G. The sphere is far smaller than the wavelength, and a value for a range is a mean over photon energy.", "The lowest plasmon is taken as the first energy at which ε₁ rises through zero with an ε₂ under 2, or under 5 if that zero is sharp.", "The remaining notes are on the crystal's structure and ground state.", "A real form can lie above another if it is made at high pressure or temperature. DFT can also misrank two forms, as r²SCAN puts rutile above anatase, and hcp Co above bcc."], "values": {"unscreened_plasma_energy_of_free_electrons_eV": 5.72, "least_unscreened_plasma_energy_over_polarisations_eV": 5.16, "polarisation_of_plasmon_and_onset": "along c", "lowest_plasmon_eV": null, "interband_onset_eV": null, "reflectance_percent": {"450 nm": 43, "550 nm": 47, "633 nm": 54, "650 nm": 56}, "permittivity_at_633_nm": {"ε1": -5.4, "ε2": 14}, "interband_ε2": {"0.5 eV": 44, "0.75 eV": 71, "1 eV": 59, "1.25 eV": 32, "1.5 eV": 22, "2 eV": 14, "3 eV": 14, "5 eV": 10}, "plasmonic_quality_−ε1/ε2_at_633_nm": 0.38, "colour_CIELAB": {"L*": 75, "a*": 3, "b*": 6, "C*": 6}, "sunlight_absorbed_by_an_opaque_piece_percent": 39, "daylight_through_a_10_nm_film_percent": 33, "width_of_hyperbolic_range_eV": 0.0, "absorption_of_a_small_sphere_in_water_um2_per_um3": {"400 to 700 nm": 15, "700 to 1350 nm": 4.9}, "mean_interband_ε2_from_800_to_2500_nm": 48}, "structure": {"cell": {"a": 3.012, "c": 13.95}, "sites": [["W", "4f", "1/3", "2/3", 0.6355], ["B", "2b", 0, 0, 0.25], ["B", "2c", "1/3", "2/3", 0.25], ["B", "4f", "1/3", "2/3", 0.0233]], "relaxed_in": "r²SCAN", "starting_structure": "a measured one from the Crystallography Open Database"}, "ground_state": {"method": "r²SCAN", "program": "dft", "energy_above_hull_meV_per_atom": 34, "magnetic_order": "none"}, "notes_on_the_results": {"notes": ["The free electrons' plasma energy is 5.72 eV (5.2 across c and 6.7 along c). The plasmon is given for light polarised along c, where the crystal conducts best. That polarisation's ε₁ first rises through zero at 0.59 eV, but with an ε₂ of 110 that is too damped to count as a plasmon. That polarisation has no plasmon up to 24 eV.", "Up to 8 eV, the mean ε₂ of the transitions between bands has local peaks of 81 at 0.8 eV and 14 at 3.1 eV. For light polarised along c, the ε₂ of the transitions between bands is already over 1 at 0.3 eV, the lowest energy that is looked at, so no onset is given.", "At 633 nm, by axis, ε is 0.55 + 12i across c and −17 + 18i along c. Depending on the polarisation, it reflects 45% across c and 74% along c, a contrast of 29 points.", "The absorption of a small sphere of it in water has no strong, clear peak between 0.5 and 5 eV, but rises to 41 μm² per μm³ by 5 eV. The sphere's plasmon needs ε₁ near −3.5 and a small ε₂.", "From 3.24 eV to 5.45 eV, ε₁ is negative for one polarisation and positive for another, and that is the widest of several such stretches. But to count as hyperbolic it has to be larger in size than ε₂ in both, and no such range is 0.05 eV wide. Within that stretch it comes nearest at 3.72 eV, where ε is 4.8 + 12i across c and −3.4 + 14i along c.", "The remaining notes are on the crystal's structure and ground state.", "The crystal lies 34 meV per atom above another structure of this formula, one from our own calculations in space group P6_3/mmc too but with its atoms arranged differently."]}, "run_times": {"this_property": ["r²SCAN single point with independent-particle optics (12 atoms, 784 k-points, 59 empty bands): 13 min on 4 vCPUs (AMD EPYC)."]}}